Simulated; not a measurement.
{"formula": "Ba2NiPtN", "space_group": "P4/mmm", "property": "relaxed structure and formation energy", "method": {"name": "r²SCAN", "program": "our DFT code", "known_error": "On compounds other than oxides and halides in our tests, it missed measured formation enthalpies by 0.06 eV per atom and volumes by 1.6% on average. Its competing phases and elements may have used any of our builds. Put on one zero, their energies agreed within 0.13 meV per atom in nine of ten, but about one magnetic run in fifty ended in another state."}, "notes": ["A learned potential took the relaxation's first steps, and DFT finished it. No distortion of lower symmetry was looked for, except any that an order of spins or orbitals brings, so the crystal may be unstable against one.", "The values with spin–orbit coupling rest on a further run, with no atom moved. All the others leave it out. In our tests on six compounds, our DFT code and VASP differed by 0.01 eV per atom on average in the coupling's effect on the formation energy.", "The hull is built from a list of measured and predicted phases of these elements, in the same method. Most of those were relaxed by a learned potential and then loosely by DFT, which in a few left the potential's cell as it was.", "In our tests the cohesive energies of 22 transition metals missed by 0.4 eV per atom on average, and a compound carries its elements' errors in proportion.", "The states at the Fermi level are averaged over about 0.1 eV.", "Our list of phases has no other structure of this formula, so none was compared."], "structure": {"cell": {"a": 5.668, "c": 3.532}, "sites": [["Ba", "2e", 0, 0.5, 0.5], ["Ni", "1a", 0, 0, 0], ["Pt", "1c", 0.5, 0.5, 0], ["N", "1b", 0, 0, 0.5]], "relaxed_in": "r²SCAN", "before_relaxation": {"source": "a calculated one from the Alexandria database", "space_group": "P4/mmm", "cell": {"a": 5.723, "c": 3.577}, "sites": [["Ba", "2e", 0, 0.5, 0.5], ["Ni", "1a", 0, 0, 0], ["Pt", "1c", 0.5, 0.5, 0], ["N", "1b", 0, 0, 0.5]]}}, "values": {"formation_energy_eV_per_atom": -0.639, "energy_above_hull_meV_per_atom": 70, "cohesive_energy_eV_per_atom": 4.48, "band_gap_eV": 0.0, "states_at_fermi_level_per_eV_per_atom": 0.31, "unenhanced_sommerfeld_coefficient_mJ_per_K2_per_mol_of_atoms": 0.73, "density_g_per_cm3": 7.94, "volume_Å3_per_atom": 22.7, "magnetic_order": "none", "formation_energy_with_spin_orbit_eV_per_atom": -0.607, "band_gap_with_spin_orbit_eV": 0.0, "states_at_fermi_level_with_spin_orbit_per_eV_per_atom": 0.32, "dimensions_of_bonding": 3, "is_polar": false, "nearest_neighbours_Å": {"Ni–N": 1.77, "Ba–N": 2.83, "Ba–Pt": 3.34}, "neighbours": {"Ba": "2 N at 2.83 Å (180° apart), 4 Ni at 3.34 Å and 4 Pt at 3.34 Å", "Ni": "2 N at 1.77 Å (180° apart) and 8 Ba at 3.34 Å", "Pt": "8 Ba at 3.34 Å and 2 Pt at 3.53 Å", "N": "2 Ni at 1.77 Å (180° apart) and 4 Ba at 2.83 Å [NNi₂Ba₄ octahedron]"}, "shortest_distances_of_other_pairs_Å": {"Ba–Ba": 3.53, "Ni–Ni": 3.53}, "lowest_mixture_of_other_formulas": [{"formula": "BaNiN", "space_group": "Pnma", "share_of_atoms": 0.6, "formation_energy_eV_per_atom": -0.586, "structure_is_from": "the Materials Project"}, {"formula": "BaPt", "space_group": "P6_3/mmc", "share_of_atoms": 0.4, "formation_energy_eV_per_atom": -0.893, "structure_is_from": "the Materials Project"}], "energy_above_that_mixture_meV_per_atom": 70}, "notes_on_the_results": {"notes": ["The formation energy is relative to bcc Ba, ferromagnetic fcc Ni, fcc Pt and N₂ molecules.", "Weak moments appear on a coarse mesh of k-points, but not on the finest."]}, "run_times": {"relaxation_and_ground_state": ["The learned potential PET-OMat, first guess at the structure, which DFT may not use (5 atoms): 9 s on 4 vCPUs (AMD EPYC).", "Our DFT code, r²SCAN single point, 16 runs: from 5 s (5 atoms, 252 k-points, light settings) to 29 s (10 atoms, 160 k-points, spin-polarised, light settings) on 4 vCPUs, summing to 3.1 min.", "Our DFT code, r²SCAN relaxation, 2 runs (5 atoms, 350 k-points, spin-polarised, 5 steps): 20 to 24 s each on 4 vCPUs (Intel Xeon).", "Our DFT code, r²SCAN single point with band energies (5 atoms, 384 k-points, bands at 188 k-points): 9 s on 4 vCPUs (AMD EPYC).", "Our DFT code, r²SCAN single point with density of states (5 atoms, 200 k-points, 1,600-point k-mesh for the density of states): 10 s on 4 vCPUs (AMD EPYC).", "Our DFT code, r²SCAN+SOC single point with density of states (5 atoms, 200 k-points, 1,600-point k-mesh for the density of states): 28 s on 16 vCPUs (Intel Xeon).", "Together these used 25 vCPU-minutes."]}}